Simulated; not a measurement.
{"formula": "Rh2PtSn4", "space_group": "C2/m", "property": "relaxed structure and formation energy", "method": {"name": "r²SCAN", "program": "our DFT code", "known_error": "On alloys and other crystals with few anions or none in our tests, it missed measured formation enthalpies by 0.05 eV per atom and volumes by 1.5% on average. Its competing phases and elements may have used any of our builds. Put on one zero, their energies agreed within 0.13 meV per atom in nine of ten, but about one magnetic run in fifty ended in another state."}, "notes": ["A learned potential took the relaxation's first steps, and DFT finished it. No distortion of lower symmetry was looked for, except any that an order of spins or orbitals brings, so the crystal may be unstable against one.", "The values with spin–orbit coupling rest on a further run, with no atom moved. All the others leave it out. In our tests on six compounds, our DFT code and VASP differed by 0.01 eV per atom on average in the coupling's effect on the formation energy.", "The hull is built from a list of measured and predicted phases of these elements, in the same method. Most of those were relaxed by a learned potential and then loosely by DFT, which in a few left the potential's cell as it was.", "In our tests the cohesive energies of 22 transition metals missed by 0.4 eV per atom on average, and a compound carries its elements' errors in proportion.", "The states at the Fermi level are averaged over about 0.1 eV.", "A label such as Sn1 counts that element's sites, in the structure's order.", "The formation energy is relative to fcc Rh, fcc Pt and grey Sn.", "r²SCAN puts grey tin, the reference for Sn, about 0.1 eV per atom too far below white tin, the metal (against the real difference in Mehl et al., arXiv:2010.07168). So a metal's formation energy can be about 0.1 eV too high for each Sn atom, as our fit to measured intermetallics also finds, with a wide scatter. That changes its energy above the hull only where elemental Sn is a competing phase."], "caution": "Some of these results are doubtful; see the notes after them.", "structure": {"cell": {"a": 13.329, "b": 3.675, "c": 6.523, "beta": 116.61}, "sites": [["Rh", "4i", 0.2489, 0, 0.2982], ["Pt", "2a", 0, 0, 0], ["Sn", "4i", 0.1017, 0, 0.4701], ["Sn", "4i", 0.3558, 0, 0.031]], "relaxed_in": "r²SCAN", "before_relaxation": {"source": "a calculated one from the Alexandria database", "space_group": "C2/m", "cell": {"a": 13.489, "b": 3.697, "c": 6.557, "beta": 116.83}, "sites": [["Rh", "4i", 0.2484, 0, 0.2983], ["Pt", "2a", 0, 0, 0], ["Sn", "4i", 0.1014, 0, 0.4704], ["Sn", "4i", 0.3571, 0, 0.0345]]}}, "values": {"formation_energy_eV_per_atom": -0.435, "energy_above_hull_meV_per_atom": 62, "cohesive_energy_eV_per_atom": 4.66, "band_gap_eV": 0.0, "states_at_fermi_level_per_eV_per_atom": 0.33, "unenhanced_sommerfeld_coefficient_mJ_per_K2_per_mol_of_atoms": 0.78, "density_g_per_cm3": 10.18, "volume_Å3_per_atom": 20.4, "magnetic_order": "none", "formation_energy_with_spin_orbit_eV_per_atom": -0.421, "band_gap_with_spin_orbit_eV": 0.0, "states_at_fermi_level_with_spin_orbit_per_eV_per_atom": 0.33, "dimensions_of_bonding": 3, "is_polar": false, "nearest_neighbours_Å": {"Rh–Sn": 2.63, "Pt–Sn": 2.73}, "neighbours": {"Rh": "6 Sn at 2.63 to 2.70 Å, 1 Pt at 3.00 Å and 2 Rh at 3.20 Å", "Pt": "6 Sn (4 at 2.73 and 2 at 2.74 Å) and 2 Rh at 3.00 Å", "Sn1": "3 Rh (2 at 2.63 and 1 at 2.66 Å), 1 Pt at 2.74 Å and 1 Sn at 2.91 Å", "Sn2": "3 Rh (2 at 2.69 and 1 at 2.70 Å), 2 Pt at 2.73 Å and 2 Sn at 3.24 Å"}, "shortest_distances_of_other_pairs_Å": {"Pt–Pt": 3.67}, "lowest_mixture_of_other_formulas": [{"formula": "RhPtSn2", "space_group": "P-3m1", "share_of_atoms": 0.571, "formation_energy_eV_per_atom": -0.565, "structure_is_by_analogy": true}, {"formula": "RhSn2", "space_group": "Fm-3m", "share_of_atoms": 0.429, "formation_energy_eV_per_atom": -0.407, "structure_is_by_analogy": true}], "energy_above_that_mixture_meV_per_atom": 62}, "notes_on_the_results": {"notes": ["Another structure of this formula, one from Alexandria in space group R-3m, lies 29 meV per atom below the crystal. That structure has a formation energy of −0.464 eV per atom and 20.4 Å³ per atom, and is listed with 7 atoms in its primitive cell. On its own mesh of k-points, that structure's gap is zero in r²SCAN.", "No lower state came from starting with parallel spins."]}, "run_times": {"relaxation_and_ground_state": ["The learned potential PET-MAD, first guess at the structure, which DFT may not use (7 atoms): 17 s on 4 vCPUs (AMD EPYC).", "Our DFT code, r²SCAN single point, 4 runs (7 atoms): from 8 s (240 k-points, light settings) to 35 s (240 k-points, spin-polarised, light settings) on 4 vCPUs (Intel Xeon), summing to 71 s.", "Our DFT code, r²SCAN single point (7 atoms, 648 k-points): 11 s on 16 vCPUs (Intel Xeon).", "Our DFT code, r²SCAN relaxation, 2 runs (7 atoms): 8 s (288 k-points, 7 steps) and 24 s (648 k-points, 6 steps) on 16 vCPUs.", "Our DFT code, r²SCAN single point with band energies (7 atoms, 324 k-points, bands at 433 k-points): 9 s on 16 vCPUs (AMD EPYC).", "Our DFT code, r²SCAN single point with density of states (7 atoms, 135 k-points, 1,080-point k-mesh for the density of states): 6 s on 16 vCPUs (AMD EPYC).", "Our DFT code, r²SCAN+SOC single point with density of states (7 atoms, 135 k-points, 1,080-point k-mesh for the density of states): 56 s on 16 vCPUs (Intel Xeon).", "Together these used 36 vCPU-minutes."]}}